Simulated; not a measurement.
{"formula": "La4Ag3In", "space_group": "R-3m", "property": "Bader charges", "method": {"name": "r²SCAN, with Bader's analysis of the density", "program": "our DFT code", "known_error": "In our tests on over 100 crystals, our DFT code's and VASP's mean charges of an element differed by 0.01 e in the median, and by about 0.3 e at most, in perchlorates, where our DFT code's match a calculation with all the electrons."}, "notes": ["Sites are numbered by element in the order of the structure's list, and are given only where an element's atoms differ by 0.05 e or more.", "A Bader charge is not an oxidation state: in a salt it's usually smaller, and in an alloy it also counts how the atoms share the space.", "Our own script averages the atoms' charges, and gives any maximum of the density on a bond between two like atoms of a non-metal or metalloid to those atoms.", "Electrons between the atoms, as in an electride, count as an atom's unless the density has a maximum there."], "structure": {"cell": {"a": 5.452, "c": 26.689}, "sites": [["La", "6c", 0, 0, 0.1208], ["La", "6c", 0, 0, 0.3719], ["Ag", "3a", 0, 0, 0], ["Ag", "6c", 0, 0, 0.2454], ["In", "3b", 0, 0, 0.5]], "relaxed_in": "r²SCAN", "starting_structure": "a calculated one from the Alexandria database"}, "values": {"mean_charges_e": {"La": 1.29, "Ag": -1.28, "In": -1.29}, "charges_of_unlike_sites_e": {"Ag1": -1.42, "Ag2": -1.22}, "mean_basin_volumes_Å3": {"La": 25.4, "Ag": 30.9, "In": 34.7}}, "ground_state": {"method": "r²SCAN", "program": "our DFT code", "energy_above_hull_meV_per_atom": 12, "magnetic_order": "none"}, "run_times": {"this_property": ["Our DFT code, r²SCAN single point with Bader charges (8 atoms, 500 k-points): 26 s on 4 vCPUs (AMD EPYC)."]}}